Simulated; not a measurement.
{"formula": "BaCd2(PO4)2", "space_group": "R-3", "property": "electric field gradients and quadrupole couplings", "method": {"name": "r²SCAN", "program": "dft", "known_error": "In our tests on 74 crystals, 83 quadrupole couplings of various elements lay typically 10% from the measured ones, and within 25% four times in five, though small ones can be far off."}, "notes": ["The gradients are for atoms at rest. Vzz is the tensor's principal value of largest size. A coupling is the size of eQVzz/h, for the isotope's tabulated quadrupole moment Q (Stone, IAEA, INDC(NDS)-0833, 2021). A site's number counts its element's sites in the structure's order.", "The remaining notes are on the crystal's structure and ground state.", "The gap in r²SCAN is typically 20 to 30% too narrow, by our tests."], "values": {"sites": {"Ba": {"Vzz_1e21_V_per_m2": 0.31, "asymmetry": 0.0, "isotope": "137Ba", "quadrupole_coupling_size_MHz": 1.75, "highest_NQR_line_MHz": 0.874}, "Cd": {"Vzz_1e21_V_per_m2": 1.59, "asymmetry": 0.0}, "P": {"Vzz_1e21_V_per_m2": -3.07, "asymmetry": 0.0}, "O1": {"Vzz_1e21_V_per_m2": 7.64, "asymmetry": 0.0, "Vzz_axis": "along c (towards a neighbouring P)", "isotope": "17O", "quadrupole_coupling_size_MHz": 4.73, "highest_NQR_line_MHz": 1.42}, "O2": {"Vzz_1e21_V_per_m2": 9.29, "asymmetry": 0.42, "Vzz_axis": "towards a neighbouring P", "isotope": "17O", "quadrupole_coupling_size_MHz": 5.75, "highest_NQR_line_MHz": 1.67}}}, "structure": {"cell": {"a": 5.151, "c": 22.318}, "sites": [["Ba", "3a", 0, 0, 0], ["Cd", "6c", 0, 0, 0.1831], ["P", "6c", 0, 0, 0.4174], ["O", "6c", 0, 0, 0.3498], ["O", "18f", 0.0283, 0.4064, 0.2255]], "relaxed_in": "r²SCAN", "starting_structure": "a calculated one, made by putting other elements into a structure from the Materials Project or the Crystallography Open Database and relaxing it with the learned potential PET-OMat"}, "ground_state": {"method": "r²SCAN", "program": "dft", "energy_above_hull_meV_per_atom": 17, "magnetic_order": "none"}, "notes_on_the_results": {"notes": ["By Löwdin's projections, O1's p orbital along the axis of Vzz holds 1.57 electrons, and the two across it 1.75 each on average; O2's p orbital along the axis of Vzz holds 1.58 electrons, and the two across it 1.80 each on average. These counts move charge from anions to cations, so they compare only between sites with like neighbours, and to about 0.03 electron. In our tests such counts followed large changes of a gradient, but not always those of about 10%."]}, "run_times": {"this_property": ["r²SCAN single point with electric field gradients (13 atoms, 196 k-points): 12 s on 4 vCPUs (Intel Xeon).", "r²SCAN single point (13 atoms, 196 k-points): 16 s on 4 vCPUs (Intel Xeon).", "Together these used 1.9 vCPU-minutes."]}}